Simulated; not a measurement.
{"formula": "Hf3TiPt2N", "space_group": "Immm", "property": "relaxed structure and formation energy", "method": {"name": "r²SCAN", "program": "dft", "known_error": "On alloys and other crystals with few anions or none in our tests, it missed measured formation enthalpies by 0.05 eV per atom and volumes by 1.5% on average. Its competing phases and elements may have used any of our builds. Put on one zero, their energies agreed within 0.13 meV per atom in nine of ten, but about one magnetic run in fifty ended in another state."}, "notes": ["A learned potential took the relaxation's first steps, and DFT finished it. No distortion of lower symmetry was looked for, except any that an order of spins or orbitals brings, so the crystal may be unstable against one.", "The values with spin–orbit coupling rest on a further run, with no atom moved. All the others leave it out.", "The hull is built from a list of measured and predicted phases of these elements, in the same method. Most of those were relaxed by a learned potential and then loosely by DFT, which in a few left the potential's cell as it was.", "In our tests the cohesive energies of 22 transition metals missed by 0.4 eV per atom on average, and a compound carries its elements' errors in proportion.", "The states at the Fermi level are averaged over about 0.1 eV.", "A label such as Hf1 counts that element's sites, in the structure's order.", "The formation energy is relative to hcp Hf, ω-Ti (lower in r²SCAN than its usual form), fcc Pt and N₂ molecules.", "Our list of phases has no other structure of this formula, so none was compared."], "values": {"formation_energy_eV_per_atom": -1.234, "energy_above_hull_meV_per_atom": 106, "cohesive_energy_eV_per_atom": 6.94, "band_gap_eV": 0.0, "states_at_fermi_level_per_eV_per_atom": 0.39, "unenhanced_sommerfeld_coefficient_mJ_per_K2_per_mol_of_atoms": 0.92, "density_g_per_cm3": 13.7, "volume_Å3_per_atom": 17.1, "magnetic_order": "none", "formation_energy_with_spin_orbit_eV_per_atom": -1.236, "band_gap_with_spin_orbit_eV": 0.0, "states_at_fermi_level_with_spin_orbit_per_eV_per_atom": 0.4, "dimensions_of_bonding": 3, "is_polar": false, "nearest_neighbours_Å": {"Ti–N": 2.05, "Hf–N": 2.15, "Hf–Pt": 2.57}, "neighbours": {"Hf1": "2 N at 2.15 Å (180° apart), 4 Pt at 2.75 Å, 4 Ti at 2.97 Å and 4 Hf at 3.22 Å", "Hf2": "1 N at 2.40 Å, 5 Pt (1 at 2.57 and 4 at 3.02 Å), 2 Ti at 3.15 Å and 6 Hf (2 at 3.22 and 4 at 3.58 Å)", "Ti": "2 N at 2.05 Å (180° apart), 4 Pt at 2.82 Å and 8 Hf (4 at 2.97 and 4 at 3.15 Å)", "Pt": "7 Hf (1 at 2.57, 2 at 2.75 and 4 at 3.02 Å) and 2 Ti at 2.82 Å", "N": "2 Ti at 2.05 Å and 4 Hf (2 at 2.15 and 2 at 2.40 Å) [NTi₂Hf₄ octahedron, uneven bonds]"}, "shortest_distances_of_other_pairs_Å": {"Pt–Pt": 3.65}, "lowest_mixture_of_other_formulas": [{"formula": "Hf4Pt2N", "space_group": "Fd-3m", "share_of_atoms": 0.667, "formation_energy_eV_per_atom": -1.35, "structure_is_by_analogy": true}, {"formula": "Ti3PtN", "space_group": "R-3c", "share_of_atoms": 0.238, "formation_energy_eV_per_atom": -1.358, "structure_is_from": "Alexandria"}, {"formula": "HfPt", "space_group": "Cmcm", "share_of_atoms": 0.095, "formation_energy_eV_per_atom": -1.221, "structure_is_from": "the Materials Project"}], "energy_above_that_mixture_meV_per_atom": 106}, "structure": {"cell": {"a": 4.099, "b": 4.298, "c": 13.586}, "sites": [["Hf", "2a", 0, 0, 0], ["Hf", "4j", 0.5, 0, 0.3235], ["Ti", "2c", 0.5, 0.5, 0], ["Pt", "4j", 0.5, 0, 0.1345], ["N", "2d", 0.5, 0, 0.5]], "relaxed_in": "r²SCAN", "before_relaxation": {"source": "a calculated one from the Alexandria database", "space_group": "Immm", "cell": {"a": 4.101, "b": 4.315, "c": 13.686}, "sites": [["Hf", "2a", 0, 0, 0], ["Hf", "4j", 0.5, 0, 0.3239], ["Ti", "2c", 0.5, 0.5, 0], ["Pt", "4j", 0.5, 0, 0.1355], ["N", "2d", 0.5, 0, 0.5]]}}, "notes_on_the_results": {"notes": ["No lower state came from starting with parallel or opposed spins."]}, "run_times": {"relaxation_and_ground_state": ["The learned potential PET-MAD, first guess at the structure, which DFT may not use (7 atoms): 19 s on 4 vCPUs (AMD EPYC).", "r²SCAN single point, 7 runs: from 19 s (7 atoms, 288 k-points, light settings) to 53 s (14 atoms, 144 k-points, spin-polarised, light settings) on 4 vCPUs (Intel Xeon), summing to 3.6 min.", "r²SCAN single point, 3 runs (14 atoms, 144 k-points, spin-polarised, light settings): 14 to 35 s each on 16 vCPUs, summing to 83 s.", "r²SCAN relaxation, 2 runs (7 atoms): 9 s (336 k-points, 6 steps) and 10 s (768 k-points, 4 steps) on 16 vCPUs (AMD EPYC).", "r²SCAN single point with band energies (7 atoms, 392 k-points, bands at 340 k-points): 10 s on 16 vCPUs (AMD EPYC).", "r²SCAN single point with density of states (7 atoms, 147 k-points, 1,176-point k-mesh for the density of states): 22 s on 4 vCPUs (Intel Xeon).", "r²SCAN+SOC single point with density of states (7 atoms, 147 k-points, 1,176-point k-mesh for the density of states): 15 s on 16 vCPUs (AMD EPYC).", "Together these used 51 vCPU-minutes."]}}